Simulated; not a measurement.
{"title": "CF₃I breaking its C–I bond, on bare α-Al₂O₃(1-102)", "sort": "an etchant's dissociation", "process": "chemical etching, by neutral molecules or atoms in a vacuum, with no ions, light or solvent", "equation": "the surface + CF₃I(g) → CF₃ (on 1 Al and 1 O) + I (on 2 Al)", "notation": "A star marks an atom that is bound to the rest of the solid, a dot a dangling bond, and (g) one molecule or atom in the gas.", "surface": "bare α-Al₂O₃(1-102).", "molecules": ["CF₃I, trifluoroiodomethane"], "series": [{"series": "A molecule breaks one of its bonds on a bare surface (the surface: bare α-Al₂O₃(1-102))", "what_changes": "the etchant", "here": "CF₃I"}, {"series": "A molecule breaks one of its bonds on a bare surface (the etchant: CF₃I)", "what_changes": "the surface and its site", "here": "bare α-Al₂O₃(1-102)"}], "method": {"slab": "The slab was cut from the bulk crystal, with 3 layers of five planes, of which the lowest is held. Its back is bare and relaxed. For this record DFT relaxed all but the 50 held atoms of the slab's 150 (Al₆₀O₉₀), in a periodic cell of 10.80 by 11.29 Å at 87° (1.22 nm²) that is 27.5 Å high. The cell's sides and the held atoms' places were set beforehand, with our DFT code, another plane-wave PAW code.", "dft": "Plane-wave PAW DFT in VASP 6.6.1, with a cutoff of 500 eV, the Γ point alone, Gaussian smearing of 0.01 eV and a dipole correction. Each gas is one molecule in a box, at the same cutoff. The PAW datasets are VASP's Al, C_GW_new, F_GW_new, I and O_GW_new, whose projectors are applied in real space on slabs. Structures were converged on r²SCAN+rVV10's own forces, to 0.03 eV/Å unless a doubt says otherwise, by our optimiser, in which a learned potential only chooses the next point. Each energy is then a single point from a fresh start, with its total moment held at a whole number. Where a closed shell on a slab had orbitals that polarise easily, or a narrow gap, a start with opposed moments was tried too, and a triplet if that won, if the gap was narrow or, in r²SCAN+rVV10, if one atom had filled and empty levels close together. A molecule with a small gap was tried at other total moments. Other methods began from r²SCAN+rVV10's moments, and on a slab kept an open shell's total. The lowest state is given, and that search can miss a lower one. The values in HSE06-D3(BJ), rev-vdW-DF2 and RPBE are such single points on r²SCAN+rVV10's structures, and not those methods' own minima or saddles. RPBE has no dispersion term, so can put a state that dispersion binds, as it does a large adsorbed molecule, far too high. Short launches in RPBE start each run, seed its spins, and print the charges of r²SCAN+rVV10's orbitals, which they then hold still. Their energies and forces, of which VASP can warn, aren't used. HSE06's exact exchange is on VASP's coarser grid (PRECFOCK = Fast), which by an estimate puts about 1% of such cases off by 0.02 to 0.05 eV, or over 10% of a small value.", "search": "Paths were searched with the potential PET-MAD (PET-MAD-S 1.6, learned from r²SCAN without spin), with D3(BJ) added. From 3 choices of reacting atoms it relaxed 96 poses with the bonds half made, tried to climb from 2 of them to saddles, and drove the bonds from 10 other starts, and found 6 paths, repeats included. 4 of the lowest paths were then tried in DFT. The record gives one that runs downhill from the gas if there is one, and otherwise the lowest, preferring those without side reactions. Each saddle has a negative curvature in DFT, and was followed down on both sides. A lower path, or another reaction altogether, may exist. Any barrier between the gas and the path's start wasn't searched for in DFT. Beside those counts, a second search from 22 new starts, with another learned potential, offered DFT two further paths. The path that is given came from it. The lowest product was sought from poses of the whole gas, and then by 195 relaxations in another learned potential, with the fragments set down at random sites or as in like cases' products. DFT relaxed 4 of the forms that those searches gave. The times that are listed leave out those searches' runs on the potentials.", "zero_point_terms": "They are harmonic, from the vibrations of 13 atoms at and around the reacting bonds, with all the others held. DFT's are from central differences of 0.03 Å, which soften the turning of an X–H, so that a free H₂'s or HF's reads up to about 200i cm⁻¹. "}, "known_errors": ["This sort of step hasn't been checked against measurements. Where 17 saddles from the same search were set against experiments, mostly for small molecules on silicon and metals, r²SCAN+rVV10's energy from the gas was off by 0.38 eV on average (70% of their mean size), and too low in 16. These checks, and any counts of repeated searches, are from calculations in our DFT code, another code. The quickest 26 of 28 steps that were searched afresh in both codes had the same sort of outcome, though in one a search found only a part of the path. Their r²SCAN+rVV10 barriers and other energies differed by a mean 0.018 eV (under 2%), and by at most 0.05 eV but for two reaction energies (0.13 and 0.28 eV), whose searches probably found different products. The other 2 weren't compared.", "In a random 44 steps with a whole barrier, a harder search from another seed moved that by a mean 0.04 eV (3%), and lowered no highest saddle by over 0.05 eV, but in two it found only a barrier 0.3 or 0.5 eV (5 or 48%) higher. Of eight with a partial or stray path, it lowered one by 1.05 eV (75% of those barriers' mean). Of 11 with no barrier, it gave a saddle in one. ", "Energies are electronic ones, extrapolated to no smearing, with no zero-point, thermal or entropy terms and no spin–orbit coupling. They hold for this slab and coverage, and the slab's size wasn't varied for this case.", "The usual search tries only some starts, at nearby pairs of sites, so for a dissociation it can miss a much easier route, such as an attack from another side or by a farther atom."], "reacting_bonds": {"mechanism_searched": "One C–I bond parts. The halves were drawn towards open atoms of the surface, but are free to end anywhere, or to part further.", "site_and_mechanism": "with I drawn to Al and C to O", "bonds_to_break": ["I155–C151"], "pairs_that_the_search_drew_together": ["Al131–I155", "O141–C151"]}, "outcome": "One saddle was found on the path.", "values": [{"quantity": "barrier", "definition": "The energy of the saddle less that of the adsorbed complex. The path itself starts 0.19 eV above the latter, and no barrier between those two was calculated.", "eV": {"r²SCAN+rVV10": 1.73, "HSE06-D3(BJ)": 2.04, "rev-vdW-DF2": 1.62, "RPBE": 1.91}, "agreement": "The slab's 3 methods with dispersion span 0.42 eV, or 24% of r²SCAN+rVV10's value.", "zero_point_term_to_add_eV": {"r²SCAN+rVV10": -0.05}}, {"quantity": "saddle's energy from the gas", "definition": "The energy of the saddle less that of the reactants apart. It's negative where the saddle lies below the gas's level.", "eV": {"r²SCAN+rVV10": 0.96, "HSE06-D3(BJ)": 1.25, "rev-vdW-DF2": 0.99, "RPBE": 2.11}, "agreement": "The slab's 3 methods with dispersion agree on the sign, and span 0.29 eV, or 30% of r²SCAN+rVV10's value. RPBE, without dispersion, has the same sign as r²SCAN+rVV10.", "zero_point_term_to_add_eV": {"r²SCAN+rVV10": -0.03}}, {"quantity": "reverse barrier", "definition": "The energy of the saddle less that of the path's end.", "eV": {"r²SCAN+rVV10": 2.99, "HSE06-D3(BJ)": 3.34, "rev-vdW-DF2": 2.74, "RPBE": 2.85}, "agreement": "The slab's 3 methods with dispersion span 0.60 eV, or 20% of r²SCAN+rVV10's value.", "zero_point_term_to_add_eV": {"r²SCAN+rVV10": -0.07}}, {"quantity": "largest rise", "definition": "Each method's own largest rise from one state to a later one, between the reactants and the products, among the states that it calculated. In r²SCAN+rVV10 it's from the adsorbed complex to the saddle.", "eV": {"r²SCAN+rVV10": 1.73, "HSE06-D3(BJ)": 2.04, "rev-vdW-DF2": 1.62, "RPBE": 2.11}, "agreement": "The slab's 3 methods with dispersion span 0.42 eV, or 24% of r²SCAN+rVV10's value.", "zero_point_term_to_add_eV": {"r²SCAN+rVV10": -0.05}}, {"quantity": "adsorption energy", "definition": "The energy of the adsorbed complex less that of the reactants apart. It's negative where the gas binds, before it reacts. Only places near the reacting sites were searched.", "eV": {"r²SCAN+rVV10": -0.76, "HSE06-D3(BJ)": -0.79, "rev-vdW-DF2": -0.63, "RPBE": 0.2}, "agreement": "The slab's 3 methods with dispersion agree on the sign, and span 0.16 eV, or 21% of r²SCAN+rVV10's value. RPBE, without dispersion, has the opposite sign to r²SCAN+rVV10.", "zero_point_term_to_add_eV": {"r²SCAN+rVV10": 0.02}}, {"quantity": "reaction energy", "definition": "The energy of the path's end less that of the reactants apart. It's negative where the step releases energy. The product is the minimum in which this path ends, and may not be the lowest.", "eV": {"r²SCAN+rVV10": -2.03, "HSE06-D3(BJ)": -2.09, "rev-vdW-DF2": -1.75, "RPBE": -0.74}, "agreement": "The slab's 3 methods with dispersion agree on the sign, and span 0.34 eV, or 17% of r²SCAN+rVV10's value. RPBE, without dispersion, has the same sign as r²SCAN+rVV10.", "zero_point_term_to_add_eV": {"r²SCAN+rVV10": 0.03}}], "rate_constants": {"about": "log₁₀ of rates in s⁻¹ over one saddle at one site, by harmonic transition-state theory. Each takes its method's energies, and r²SCAN+rVV10's quantum vibrations of the atoms that the zero-point terms cover, with those under 50 cm⁻¹ raised to that. The spread is that of the methods with dispersion. It isn't the whole error, since tunnelling, other paths, anharmonic motion and the other atoms' entropy are left out. None is given where a barrier is too low for the theory, or from a molecule that the method binds by under 3kT. They haven't been checked against measurements, and aren't rates of growth or etching.", "tables": [{"of": "From the gas over the saddle. It's for a free site and an ideal gas at 1 Torr, and holds while adsorbed molecules mostly desorb again. None is given where they would mostly fill the site.", "rates": [{"celsius": 25, "log10_per_second": {"r²SCAN+rVV10": null, "HSE06-D3(BJ)": null, "rev-vdW-DF2": -16.3, "RPBE": -35.3}}, {"celsius": 250, "log10_per_second": {"r²SCAN+rVV10": -8.6, "HSE06-D3(BJ)": -11.4, "rev-vdW-DF2": -8.9, "RPBE": -19.7}, "spread_in_decades": 2.8}, {"celsius": 600, "log10_per_second": {"r²SCAN+rVV10": -4.6, "HSE06-D3(BJ)": -6.2, "rev-vdW-DF2": -4.7, "RPBE": -11.2}, "spread_in_decades": 1.6}]}, {"of": "From the adsorbed complex over the saddle. The molecule can desorb instead, so this doesn't rank gases by how readily they react.", "rates": [{"celsius": 25, "log10_per_second": {"r²SCAN+rVV10": -15.9, "HSE06-D3(BJ)": -21.2, "rev-vdW-DF2": -14.2, "RPBE": null}, "spread_in_decades": 7.0}, {"celsius": 250, "log10_per_second": {"r²SCAN+rVV10": -3.7, "HSE06-D3(BJ)": -6.7, "rev-vdW-DF2": -2.7, "RPBE": null}, "spread_in_decades": 4.0}, {"celsius": 600, "log10_per_second": {"r²SCAN+rVV10": 2.9, "HSE06-D3(BJ)": 1.1, "rev-vdW-DF2": 3.5, "RPBE": null}, "spread_in_decades": 2.4}]}, {"of": "Backwards from the path's end over the saddle.", "rates": [{"celsius": 25, "log10_per_second": {"r²SCAN+rVV10": -36.9, "HSE06-D3(BJ)": -42.7, "rev-vdW-DF2": -32.7, "RPBE": -34.5}, "spread_in_decades": 10.0}, {"celsius": 250, "log10_per_second": {"r²SCAN+rVV10": -15.5, "HSE06-D3(BJ)": -18.8, "rev-vdW-DF2": -13.1, "RPBE": -14.2}, "spread_in_decades": 5.7}, {"celsius": 600, "log10_per_second": {"r²SCAN+rVV10": -4.1, "HSE06-D3(BJ)": -6.1, "rev-vdW-DF2": -2.7, "RPBE": -3.3}, "spread_in_decades": 3.4}]}]}, "notes": ["A separate search over sites and conformers found no product of this equation alone that lies more than 0.05 eV below this path's."], "states": {"about": "All of these are r²SCAN+rVV10's, unless a key names another method. An atom's number is its place in the cell, and a bonded neighbour is any atom within about 1.3 times the sum of the covalent radii, which at a saddle can be a mere contact. Energies count from the surface before the step, with any arriving gas far away. An imaginary wavenumber is from DFT's curvature along a direction that the optimiser's model gave, so its size is roughly a lower limit. Stiff vibrations are the harmonic ones above 1300 cm⁻¹, of the atoms around the reacting bonds alone. A slab's gap and edges are those of the whole thin slab at its k-points, surface states and underside included, so they aren't the material's own. Where a molecule has no bound empty level, its LUMO is a state of its box. The dipole is the whole cell's, and is positive where its positive end is on top. Bader's charges are from VASP's smooth valence density, in basins that critic2 found, and in tests lay up to 0.23 e from those of our DFT code (about 6% of Si's, and 10% of H's). ", "in_order": [{"state": "the surface before the step", "is": "a minimum", "bonded_neighbours_Å": {"Al131": "O141 1.77, O146 1.83, O101 1.87, O121 1.89, O126 1.98", "O141": "Al131 1.77, Al136 1.83, Al111 1.93"}, "bader_charges_e": {"Al131": 2.49, "O141": -1.65}, "gap_eV": {"r²SCAN+rVV10": 4.77, "HSE06-D3(BJ)": 5.75}, "band_edges_from_the_vacuum_eV": {"r²SCAN+rVV10": {"highest_filled": -6.57, "lowest_empty": -1.81}, "HSE06-D3(BJ)": {"highest_filled": -7.39, "lowest_empty": -1.64}}, "dipole_e_Å": -0.01}, {"state": "the arriving gas", "is": "a molecule of CIF₃", "lengths_Å": {"I155–C151": 2.16}, "bonded_neighbours_Å": {"C151": "F153 1.33, F154 1.33, F152 1.33, I155 2.16", "I155": "C151 2.16"}, "bader_charges_e": {"C151": 1.85, "I155": 0.13}, "homo_lumo_gap_eV": {"r²SCAN+rVV10": 4.69, "HSE06-D3(BJ)": 5.58}}, {"state": "the adsorbed complex", "is": "a minimum off the path, the lowest that was found with the gas whole, which may lie at another site", "energy_eV": -0.76, "lengths_Å": {"I155–C151": 2.16, "F154–Al138": 2.2, "I155–Al131": 2.94}, "bonded_neighbours_Å": {"Al131": "O141 1.78, O146 1.84, O121 1.89, O101 1.89, O126 2.00, I155 2.94", "Al138": "O149 1.78, O143 1.84, O108 1.90, O127 1.90, O121 1.99, F154 2.20", "C151": "F153 1.31, F152 1.32, F154 1.37, I155 2.16", "F154": "C151 1.37, Al138 2.20", "I155": "C151 2.16, Al131 2.94"}, "bader_charges_e": {"Al131": 2.49, "Al138": 2.51, "C151": 1.81, "F154": -0.69, "I155": 0.17, "sum over the atoms from the gas": -0.01}, "gap_eV": {"r²SCAN+rVV10": 3.06, "HSE06-D3(BJ)": 4.28}, "dipole_e_Å": 0.31, "other_bonds_since_the_reactants": "Al138–F154 formed"}, {"state": "the path's start", "is": "a minimum", "energy_eV": -0.57, "lengths_Å": {"I155–C151": 2.13, "Al131–I155": 4.24, "O141–C151": 3.14}, "other_bonds_since_the_reactants": "Al136–F153 formed"}, {"state": "the saddle", "is": "a saddle", "energy_eV": 0.96, "lengths_Å": {"I155–C151": 2.72, "Al131–I155": 2.69, "O141–C151": 1.89}, "imaginary_wavenumber_per_cm": 284, "bonded_neighbours_Å": {"Al131": "O146 1.84, O141 1.86, O121 1.92, O126 1.94, O101 1.96, I155 2.69", "O141": "Al131 1.86, Al136 1.90, Al111 2.06", "C151": "F154 1.33, F152 1.35, F153 1.43", "I155": "Al131 2.69"}, "bader_charges_e": {"Al131": 2.48, "O141": -1.33, "C151": 1.92, "I155": -0.32, "sum over the atoms from the gas": -0.37}, "gap_eV": {"r²SCAN+rVV10": 1.82, "HSE06-D3(BJ)": 2.75}, "dipole_e_Å": -0.15, "other_bonds_since_the_reactants": "Al136–F153 formed"}, {"state": "the path's end", "is": "a minimum", "energy_eV": -2.03, "lengths_Å": {"I155–C151": 4.14, "Al131–I155": 2.84, "O141–C151": 1.29}, "stiff_vibrations_per_cm": [1393], "bonded_neighbours_Å": {"Al131": "O146 1.80, O126 1.87, O121 1.91, O141 1.96, O101 2.07, I155 2.84", "O141": "C151 1.29, Al131 1.96, Al136 2.22", "C151": "O141 1.29, F152 1.31, F154 1.35, F153 1.47", "I155": "Al131 2.84, Al137 2.85"}, "bader_charges_e": {"Al131": 2.48, "O141": -1.42, "C151": 2.49, "I155": -0.74, "sum over the atoms from the gas": -0.24}, "gap_eV": {"r²SCAN+rVV10": 3.7, "HSE06-D3(BJ)": 4.33}, "dipole_e_Å": -0.39, "other_bonds_since_the_reactants": "Al136–F153 and Al137–I155 formed, and Al111–O141 and Al136–O141 parted"}]}, "structures": {"about": "Positions in Å of the reacting groups and the atoms that hold them, with the vacuum along +z. The minima and saddles are r²SCAN+rVV10's. The slab is periodic in its plane, so two bonded atoms may be printed a cell apart.", "the path's start": "O101 2.37 0.94 12.85; Al111 1.26 2.39 13.30; O121 4.72 1.79 14.07; O126 3.95 -0.71 14.07; Al131 3.08 0.99 14.57; Al136 2.42 4.26 14.61; Al137 4.19 -2.52 14.58; O141 2.20 2.47 14.98; O146 1.73 -0.18 14.99; C151 0.95 3.85 17.50; F152 0.35 4.64 18.38; F153 1.62 4.68 16.65; F154 0.00 3.20 16.81; I155 2.28 2.49 18.46", "the saddle": "O101 2.39 0.96 12.91; Al111 1.25 2.37 13.28; O121 4.73 1.78 14.04; O126 3.96 -0.73 14.07; Al131 3.16 0.91 14.71; Al136 2.44 4.33 14.61; Al137 4.20 -2.52 14.59; O141 2.24 2.49 15.08; O146 1.71 -0.18 14.99; C151 1.73 2.86 16.86; F152 1.80 3.01 18.19; F153 1.81 4.24 16.49; F154 0.49 2.42 16.65; I155 3.83 1.19 17.31", "the path's end": "O101 2.40 0.97 12.92; Al111 1.24 2.34 13.19; O121 4.71 1.76 14.14; O126 3.98 -0.76 13.96; Al131 3.24 0.73 14.81; Al136 2.44 4.43 14.60; Al137 4.19 -2.46 14.83; O141 2.34 2.37 15.40; O146 1.69 -0.19 14.94; C151 1.83 2.76 16.52; F152 2.46 2.44 17.62; F153 1.85 4.23 16.47; F154 0.52 2.50 16.70; I155 3.89 -0.78 17.12"}, "run_times": ["search for the step's paths with the learned potential PET-MAD and D3(BJ) (155 atoms): 3,393 s on 16 vCPUs (Intel Xeon).", "starts for a second search with the learned potential PET-MAD and D3(BJ) (155 atoms): 513 s on 8 vCPUs (AMD EPYC).", "searches for saddles and their ends with a learned potential, and not DFT (155 atoms): 270 s on one shared H100.", "single points on a second search's paths with the learned potential PET-MAD and D3(BJ) (155 atoms): 104 s on 4 vCPUs (Intel Xeon).", "r²SCAN+rVV10 relaxation in VASP, with the learned potential PET-MAD choosing the steps, 7 runs (150 to 155 atoms): 389 to 588 s each on 32 vCPUs (AMD EPYC, Intel Xeon).", "r²SCAN+rVV10 single point in VASP, after a rough start in RPBE, 10 runs (150 to 155 atoms): 269 to 1,045 s each on 32 vCPUs (AMD EPYC, Intel Xeon).", "r²SCAN+rVV10 relaxation of a molecule in VASP, with the learned potential PET-MAD choosing the steps (5 atoms): 181 s on 8 vCPUs (AMD EPYC).", "r²SCAN+rVV10 single point of a molecule in VASP, after a rough start in RPBE (5 atoms): 87 s on 8 vCPUs (Intel Xeon).", "r²SCAN+rVV10 search for saddles and their ends in VASP, with the learned potential PET-MAD choosing the steps (155 atoms): 21,910 s on 32 vCPUs (AMD EPYC).", "rev-vdW-DF2 single point of a molecule in VASP, after a rough start in RPBE (5 atoms): 42 s on 8 vCPUs (AMD EPYC).", "RPBE single point of a molecule in VASP, after a rough start in RPBE (5 atoms): 22 s on 8 vCPUs (AMD EPYC).", "HSE06-D3(BJ) single point of a molecule in VASP, after a rough start in RPBE (5 atoms): 36 s on 8 vCPUs (AMD EPYC).", "rev-vdW-DF2 single point in VASP, after a rough start in RPBE, 4 runs (150 to 155 atoms): 263 to 595 s each on 16 vCPUs (AMD EPYC, Intel Xeon).", "RPBE single point in VASP, after a rough start in RPBE, 4 runs (150 to 155 atoms): 218 to 502 s each on 16 vCPUs (AMD EPYC, Intel Xeon).", "HSE06-D3(BJ) single point in VASP, after a rough start in RPBE, 4 runs (150 to 155 atoms): 558 to 1,482 s each on 32 vCPUs (AMD EPYC, Intel Xeon).", "r²SCAN+rVV10 force constants by finite differences in VASP, 4 runs (150 to 155 atoms): 4,968 to 9,593 s each on 32 vCPUs (AMD EPYC, Intel Xeon).", "r²SCAN+rVV10 force constants by finite differences in VASP (5 atoms): 777 s on 8 vCPUs (AMD EPYC)."]}